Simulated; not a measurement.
{"formula": "C5H13N3O4S", "space_group": "P-1", "property": "refractive index and optical absorption", "method": {"name": "r²SCAN+rVV10 by independent particles, moved to HSE06's gap, without excitons, local fields, phonons or spin–orbit coupling", "program": "dft", "known_error": "In our tests on three crystals of molecules or rare-gas atoms the refractive index was 6 to 9% too high, partly because their relaxed cells are denser than the measured ones."}, "notes": ["Local fields, which are strong in a molecule or a molecular ion, would lower the index most along its bonds, and can halve the birefringence, though they hardly changed a carbonate's.", "The onsets rest on HSE06's gap, which is too narrow in such crystals, and leave out excitons, which lower a real edge and so take back much of that error, or reverse it. In our two tests, that gap lay 0.3 and 0.4 eV above the measured edge of absorption.", "Coordinates of k are in the reciprocal axes of the conventional cell.", "The remaining notes are on the crystal's structure and ground state.", "In a crystal of molecules, the gap in r²SCAN+rVV10 was typically 35 to 45% narrower than by G₀W₀ in our tests."], "structure": {"cell": {"a": 6.592, "b": 6.662, "c": 11.487, "alpha": 76.13, "beta": 82.68, "gamma": 69.33}, "sites": [["C", "2i", 0.1397, 0.2563, 0.4059], ["C", "2i", 0.2377, -0.0036, 0.5906], ["C", "2i", 0.2377, 0.082, 0.3483], ["C", "2i", 0.3297, 0.871, 0.4166], ["C", "2i", 0.3393, 0.6804, 0.7957], ["H", "2i", 0.0718, 0.3328, 0.5745], ["H", "2i", 0.0883, 0.5331, 0.2131], ["H", "2i", 0.107, 0.2995, 0.9561], ["H", "2i", 0.2131, 0.6663, 0.1146], ["H", "2i", 0.1951, 0.364, 0.0575], ["H", "2i", 0.2469, 0.5962, 0.766], ["H", "2i", 0.2377, 0.1102, 0.2517], ["H", "2i", 0.3081, 0.973, 0.0743], ["H", "2i", 0.3319, 0.6512, 0.8935], ["H", "2i", 0.4198, 0.7311, 0.2715], ["H", "2i", 0.491, 0.5454, 0.4077], ["H", "2i", 0.5079, 0.6264, 0.7627], ["H", "2i", 0.5244, 0.7806, 0.0633], ["O", "2i", 0.0463, 0.4548, 0.3561], ["O", "2i", 0.1172, 0.5772, 0.125], ["O", "2i", 0.2282, 0.2486, 0.0105], ["O", "2i", 0.3776, 0.8139, 0.1026], ["N", "2i", 0.1452, 0.2044, 0.5298], ["N", "2i", 0.3306, 0.828, 0.5395], ["N", "2i", 0.4217, 0.7013, 0.3626], ["S", "2i", 0.2205, 0.9718, 0.7461]], "relaxed_in": "r²SCAN+rVV10", "starting_structure": "a measured one from the Crystallography Open Database"}, "values": {"refractive_index_at_long_wavelengths": 1.72, "electronic_permittivity": 2.95, "refractive_index_at_589_nm": 1.76, "refractive_index_at_589_nm_by_polarisation": {"at 10° from a": 1.53, "nearly perpendicular to the ab plane": 1.83, "at 30° from b": 1.89}, "birefringence_at_long_wavelengths": 0.321, "birefringence_at_589_nm": 0.361, "abbe_number": 24, "onset_of_direct_absorption_at_1_per_μm_eV": 4.4, "onset_above_band_gap_eV": 0.2, "onset_of_direct_absorption_at_10_per_μm_eV": 4.4, "direct_absorption_at_589_nm_per_μm": 0, "efficiency_of_an_ideal_solar_cell_0.5_μm_thick_by_direct_absorption_percent": 0.0}, "ground_state": {"method": "r²SCAN+rVV10", "program": "dft", "energy_above_hull_meV_per_atom": 96, "magnetic_order": "none"}, "notes_on_the_results": {"notes": ["Every transition is moved up by 0.82 eV, which makes the least direct gap 4.40 eV, as in HSE06. The band gap in HSE06 is 4.20 eV, and without phonons nothing is absorbed between the two.", "The transition across r²SCAN+rVV10's least direct gap, at a point near k = (−0.43, 0.17, 0.49), is weak: its Kane energy 2|p|²/m is 0.69 eV, as a mean over polarisations. The first transition at that point whose mean Kane energy is 1 eV or more lies 0.82 eV higher. But absorption is strong just above that gap, so the transition across the least direct gap doesn't describe the edge.", "Some polarisation reaches 1 per μm at 4.40 eV, and at 4.50 eV all of them do, a spread of 0.10 eV. The first polarisation lies at 44° from c and the last at 28° from a, 88° apart.", "Up to 11 eV, the mean ε₂, smoothed by 0.1 eV, has peaks of 3.8 at 5.5 eV, 1.9 at 6.8 eV, 0.92 at 8.1 eV and 2.4 at 9.3 eV.", "The remaining notes are on the crystal's structure and ground state.", "Its volume ends 8% smaller than in the measured structure from which it began. The calculation leaves out thermal and zero-point expansion."]}, "run_times": {"this_property": ["HSE06 single point with band energies (52 atoms, 12 k-points, bands at 8 k-points): 26 s on 16 vCPUs (AMD EPYC).", "r²SCAN+rVV10 single point with independent-particle optics (52 atoms, 48 k-points, 24-point k-mesh for the optics, 195 bands, k·p interpolation between the k-points): 34 s on 16 vCPUs (AMD EPYC).", "r²SCAN+rVV10 single point with independent-particle optics (52 atoms, 48 k-points, 1 k-point for the optics, 76 empty bands): 22 s on 16 vCPUs (AMD EPYC).", "Together these used 22 vCPU-minutes."]}}